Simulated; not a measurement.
{"formula": "Rb3Rh2IrSe6", "space_group": "C2/m", "property": "Bader charges", "method": {"name": "r²SCAN, with Bader's analysis of the density", "program": "our DFT code", "known_error": "In our tests on over 100 crystals, our DFT code's and VASP's mean charges of an element differed by 0.01 e in the median, and by about 0.3 e at most, in perchlorates, where our DFT code's match a calculation with all the electrons."}, "notes": ["A Bader charge is not an oxidation state: in a salt it's usually smaller, and in an alloy it also counts how the atoms share the space.", "Our own script averages the atoms' charges, and gives any maximum of the density on a bond between two like atoms of a non-metal or metalloid to those atoms.", "The values leave out spin–orbit coupling."], "values": {"mean_charges_e": {"Rb": 0.77, "Rh": 0.35, "Ir": 0.27, "Se": -0.54}, "mean_basin_volumes_Å3": {"Rb": 26.5, "Rh": 16.8, "Ir": 18.9, "Se": 26.2}}, "structure": {"cell": {"a": 6.728, "b": 11.653, "c": 7.71, "beta": 106.93}, "sites": [["Rb", "2a", 0, 0, 0], ["Rb", "4g", 0, 0.3332, 0], ["Rh", "4h", 0, 0.1667, 0.5], ["Ir", "2d", 0, 0.5, 0.5], ["Se", "4i", 0.221, 0, 0.6618], ["Se", "8j", 0.2205, 0.3335, 0.6617]], "relaxed_in": "r²SCAN", "starting_structure": "a calculated one from the Alexandria database"}, "ground_state": {"method": "r²SCAN", "program": "our DFT code", "energy_above_hull_meV_per_atom": 0, "magnetic_order": "none"}, "notes_on_the_results": {"notes": ["The remaining notes are on the crystal's structure and ground state.", "At its size, the gap in r²SCAN is typically 20 to 40% too narrow, by our tests, and can be under half the real one."]}, "run_times": {"this_property": ["Our DFT code, r²SCAN single point with Bader charges (12 atoms, 180 k-points): 20 s on 16 vCPUs (Intel Xeon)."]}}